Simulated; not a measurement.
{"title": "H• breaking the Ge–Si dimer bond of (*Ge)₂(*SiH)GeH, from the Ge side, on Si₀.₅Ge₀.₅(100)-(2×1), with one H on each dimer atom", "sort": "a radical's attack on a dimer bond", "process": "chemical etching, by neutral molecules or atoms in a vacuum, with no ions, light or solvent", "equation": "(*Ge)₂(*SiH)GeH + H(g) → (*Ge)₂GeH₂ + *SiH•", "notation": "A star marks an atom that is bound to the rest of the solid, a dot a dangling bond, and (g) one molecule or atom in the gas.", "surface": "Si₀.₅Ge₀.₅(100)-(2×1), with one H on each dimer atom.", "molecules": ["H, hydrogen atom"], "series": [{"series": "A radical breaks one of a surface atom's bonds (the etchant: H; the surface: Si₀.₅Ge₀.₅(100)-(2×1), with one H on each dimer atom; the site: 1; the atom's end groups: H; the atom's bonds to the solid: 3; the atom that the radical attacks: the reacting one; the kind of bond: one to the solid)", "what_changes": "the bond", "here": "to *SiH (a dimer bond)"}, {"series": "A radical breaks one of a surface atom's bonds (the etchant: H; the atom's end groups: H; the atom's bonds to the solid: 3; the atom that the radical attacks: the reacting one; the kind of bond: one to the solid)", "what_changes": "the surface and its site, and where an atom has unlike bonds the one that breaks", "here": "Si₀.₅Ge₀.₅(100)-(2×1), with one H on each dimer atom; site 1; (*Ge)₂(*SiH)GeH; bond to *SiH (a dimer bond)"}, {"series": "A radical breaks one of a surface atom's bonds (the etchant: H; the surface: Si₀.₅Ge₀.₅(100)-(2×1), with one H on each dimer atom; the site: 1; the atom's end groups at first: H; the atom that the radical attacks: the reacting one; the kind of bond: one to the solid; the earlier steps' gas: H₂)", "what_changes": "the number of earlier steps on that atom, and where an atom has unlike bonds the one that breaks", "here": "0, (*Ge)₂(*SiH)GeH, bond to *SiH (a dimer bond)"}], "method": {"slab": "The slab was cut from the bulk crystal, with 7 atomic layers and an H-capped back. The lowest 2 layers and their H are held. For this record DFT relaxed all but the 32 held atoms of the slab's 80 (Ge₂₈Si₂₈H₂₄), in a periodic cell of 11.07 by 11.07 Å at 90° (1.22 nm²) that is 25 Å high.", "dft": "Plane-wave PAW DFT, with a cutoff of 510 eV (around which the plane waves fade out), a 2×2 mesh of k-points shifted from Γ by 0.5 and 0.5 of a step, Gaussian smearing of 0.01 eV and a dipole correction. Each gas is one molecule in a box, at the same cutoff. Structures were converged on r²SCAN+rVV10's own forces, to 0.03 eV/Å unless a doubt says otherwise, by our optimiser, in which a learned potential only chooses the next point. Each energy is then a single point with a search for lower electronic states, magnetic ones included. The values in HSE06-D3(BJ), rev-vdW-DF2, RPBE and ωB97M-V are such single points on r²SCAN+rVV10's structures, and not those methods' own minima or saddles. RPBE has no dispersion term, so can put a state that dispersion binds, as it does a large adsorbed molecule, far too high.", "search": "Paths were searched with the potential PET-MAD (PET-MAD-S 1.6, learned from r²SCAN without spin), with D3(BJ) added. From 1 choice of reacting atoms it relaxed 80 poses with the bonds half made, tried to climb from 8 of them to saddles, and drove the bonds from 26 other starts, and found 2 paths, repeats included. The lowest paths, if any, were then tried in DFT. A lower path, or another reaction altogether, may exist. Any barrier between the gas and the path's start wasn't searched for in DFT. Beside those counts, a second search from 27 new starts, with another learned potential, offered DFT no further path. Paths that begin after some other reaction were refused. That was so for 12 of the first search's tries, so another reaction may come first. The lowest product was also sought by a second search, from new starts. Products with no other broken bond were also sought from every side of the bond. The searches for paths gave DFT none of this step. In a further try DFT led the etchant to the bond along 5 open lines, which PET-MAD had helped to choose. On a line, one of the etchant's atoms was held near points 0.2 Å apart while the rest relaxed roughly, and was then let go. Saddles were sought freely from the humps of any line that ended as asked. Of 5 starts, 1 gave the step's new bonds with no other change, and 4 took the etchant to another atom or bond. The path that is given came from that try.", "zero_point_terms": "They are harmonic, from the vibrations of 9 atoms at and around the reacting bonds, with all the others held.", "warnings": "The optimiser's points go through the program's interface for dynamics, which can warn of a trajectory's energy whenever the search jumps to an unrelated structure. A real change of electronic state at a given structure shows against its single point, and is then listed as a doubt."}, "known_errors": ["For five abstractions of H from silanes and germane by H or Br atoms in the gas, whose measured activation energies are 0.03 to 0.22 eV, r²SCAN+rVV10 and HSE06-D3(BJ) gave no barrier, and CCSD(T) on r²SCAN+rVV10's paths was 67% too low, so all missed our mark. The highest step of one atom's removal didn't predict the measured activation energies of eight whole etches of Si and SiO₂, and missed our mark. Three of those, all by halogens or their atoms, had a stage for which no path to a stable product was found, and the other five were off by 0.8 eV on average (about 80%).", "In a random 44 steps with a whole barrier, a harder search from another seed moved that by a mean 0.04 eV (3%), and lowered no highest saddle by over 0.05 eV, but in two it found only a barrier 0.3 or 0.5 eV (5 or 48%) higher. Of eight with a partial or stray path, it lowered one by 1.05 eV (75% of those barriers' mean). Of 11 with no barrier, it gave a saddle in one. ", "Energies are electronic ones, extrapolated to no smearing, with no zero-point, thermal or entropy terms and no spin–orbit coupling. They hold for this slab and coverage, and the slab's size wasn't varied for this case."], "doubts": ["Semilocal DFT spreads an unpaired electron too widely, which usually lowers a radical's barriers, and can remove them.", "The alloy is one random arrangement, with each layer half Ge and every dimer Si–Ge, whereas Ge gathers at a real face."], "reacting_bonds": {"mechanism_searched": "The radical binds to the reacting Ge atom, and the bond parts. An attack on the bond's other atom is another step.", "site_and_mechanism": "directly", "bonds_to_form": ["Ge52–H81"], "bonds_to_break": ["Ge52–Si49"]}, "outcome": "No barrier was found along this path. DFT followed it to the reacted state. It starts 0.08 eV below the reactants apart, with the gas's nearest atom 2.5 Å from one of the surface's. The etchant was led in along one line, and was let go 1.9 Å from the atom at which it was aimed. From any point to a later one the energy rose by no more than 0.01 eV. A free etchant may well be drawn to another atom first.", "values": [{"quantity": "barrier from the path's start to its end", "definition": "No saddle was found, in r²SCAN+rVV10. The other methods didn't test that.", "eV": {"r²SCAN+rVV10": 0.0}}, {"quantity": "reaction energy", "definition": "The energy of the path's end less that of the reactants apart. It's negative where the step releases energy. The product is the minimum in which this path ends, and may not be the lowest.", "eV": {"r²SCAN+rVV10": -1.21, "HSE06-D3(BJ)": -1.15, "rev-vdW-DF2": -1.26, "RPBE": -1.01, "ωB97M-V": -1.14}, "agreement": "The slab's 4 methods with dispersion agree on the sign, and span 0.12 eV, or 10% of r²SCAN+rVV10's value. RPBE, without dispersion, has the same sign as r²SCAN+rVV10.", "zero_point_term_to_add_eV": {"r²SCAN+rVV10": 0.17}}], "notes": ["A separate search over sites and conformers found no product of this equation alone that lies more than 0.05 eV below this path's."], "states": {"about": "All of these are r²SCAN+rVV10's, unless a key names another method. An atom's number is its place in the cell, and a bonded neighbour is any atom within about 1.3 times the sum of the covalent radii, which at a saddle can be a mere contact. Energies count from the surface before the step, with any arriving gas far away. Stiff vibrations are the harmonic ones above 1300 cm⁻¹, of the atoms around the reacting bonds alone. Bader's charges are left out where their basins were doubtful, and on a slab with covalent bonds between like atoms, where their signs can mislead. Löwdin's are on another scale, and are too positive by the electrons that their orbitals miss, as their mean shows. Atoms' moments are Hirshfeld's. A slab's gap and edges are those of the whole thin slab at its k-points, surface states and underside included, so they aren't the material's own. Those points omit Γ, so they can overstate even the slab's gap, and serve only to compare states. The dipole is the whole cell's, and is positive where its positive end is on top.", "in_order": [{"state": "the surface before the step", "is": "a minimum", "lengths_Å": {"Ge52–Si49": 2.45}, "stiff_vibrations_per_cm": [2055, 2159], "bonded_neighbours_Å": {"Si49": "H73 1.49, Si42 2.36, Ge41 2.40, Ge52 2.45", "Ge52": "H76 1.54, Ge44 2.44, Ge45 2.45, Si49 2.45"}, "loewdin_charges_e": {"Si49": 0.2, "Ge52": 0.08, "mean of all atoms": 0.03}, "gap_eV": {"r²SCAN+rVV10": 1.68, "HSE06-D3(BJ)": 2.07}, "band_edges_from_the_vacuum_eV": {"r²SCAN+rVV10": {"highest_filled": -5.06, "lowest_empty": -3.38}, "HSE06-D3(BJ)": {"highest_filled": -5.27, "lowest_empty": -3.2}}, "dipole_e_Å": 0.01}, {"state": "the arriving gas", "is": "an atom of H", "bonded_neighbours_Å": {"H81": "none"}, "loewdin_charges_e": {"H81": 0.0, "mean of all atoms": 0.0}, "moments_muB": {"molecule": 1.0, "H81": 1.0}}, {"state": "the path's start", "is": "no minimum, but the outer end of the line along which the etchant was led", "energy_eV": -0.08, "lengths_Å": {"Ge52–H81": 3.58, "Ge52–Si49": 2.45}}, {"state": "the path's end", "is": "a minimum", "energy_eV": -1.21, "lengths_Å": {"Ge52–H81": 1.54, "Ge52–Si49": 3.97}, "stiff_vibrations_per_cm": [2052, 2081, 2142], "bonded_neighbours_Å": {"Si49": "H73 1.50, Si42 2.33, Ge41 2.37", "Ge52": "H76 1.53, H81 1.54, Ge44 2.43, Ge45 2.43", "H81": "Ge52 1.54"}, "loewdin_charges_e": {"Si49": 0.15, "Ge52": 0.17, "H81": -0.04, "mean of all atoms": 0.03}, "moments_muB": {"cell": 1.0, "Si49": 0.62}, "gap_eV": {"r²SCAN+rVV10": 1.3, "HSE06-D3(BJ)": 1.63}, "dipole_e_Å": 0.01}]}, "structures": {"about": "Positions in Å of the reacting groups and the atoms that hold them, with the vacuum along +z. The minima and saddles are r²SCAN+rVV10's. The slab is periodic in its plane, so two bonded atoms may be printed a cell apart.", "the path's start": "Ge41 4.23 4.08 13.94; Si42 6.99 6.84 13.85; Ge44 6.83 1.44 13.93; Ge45 9.63 4.24 13.85; Si49 6.07 5.08 15.11; Ge52 7.78 3.32 15.16; H73 5.72 5.48 16.50; H76 8.19 2.98 16.60; H81 8.87 0.76 17.41", "the path's end": "Ge41 4.19 4.09 13.95; Si42 6.97 6.89 13.85; Ge44 6.85 1.40 13.94; Ge45 9.66 4.21 13.86; Si49 5.61 5.54 15.17; Ge52 8.38 2.71 15.29; H73 4.88 6.32 16.22; H76 7.69 3.47 16.43; H81 9.38 1.73 15.93"}, "run_times": ["search for the step's paths with the learned potential PET-MAD and D3(BJ), 2 runs (81 atoms): 222 to 2,098 s each on 16 vCPUs (AMD EPYC).", "starts for a second search with the learned potential PET-MAD and D3(BJ), 2 runs (81 atoms): 152 to 239 s each on 8 vCPUs (AMD EPYC).", "searches for saddles and their ends with a learned potential, and not DFT, 2 runs (81 atoms): 26 to 66 s each on one shared H100.", "r²SCAN+rVV10 relaxation, with the learned potential PET-MAD choosing the steps, 4 runs (80 to 81 atoms): 45 to 766 s each on 16 vCPUs (AMD EPYC, Intel Xeon).", "r²SCAN+rVV10 single point, with a search for lower electronic states, 8 runs (80 to 81 atoms): 102 to 238 s each on 16 vCPUs (AMD EPYC).", "r²SCAN+rVV10 relaxation of a molecule in the DFT code, with the learned potential PET-MAD choosing the steps (1 atoms): 36 s on 8 vCPUs (AMD EPYC).", "r²SCAN+rVV10 single point of a molecule in the DFT code, with a search for lower electronic states (1 atoms): 39 s on 8 vCPUs (AMD EPYC).", "r²SCAN+rVV10 search for saddles and their ends in the DFT code, with the learned potential PET-MAD choosing the steps, 2 runs (81 atoms): 583 to 3,519 s each on 16 vCPUs (AMD EPYC).", "search for the lowest product with the learned potential PET-MAD and D3(BJ) (81 atoms): 205 s on 16 vCPUs (AMD EPYC).", "rev-vdW-DF2 single point of a molecule in the DFT code, with a search for lower electronic states (1 atoms): 11 s on 8 vCPUs (AMD EPYC).", "RPBE single point of a molecule in the DFT code, with a search for lower electronic states (1 atoms): 8 s on 8 vCPUs (AMD EPYC).", "HSE06-D3(BJ) single point of a molecule in the DFT code, with a search for lower electronic states (1 atoms): 8 s on 8 vCPUs (AMD EPYC).", "rev-vdW-DF2 single point, with a search for lower electronic states, 4 runs (80 to 81 atoms): 64 to 107 s each on 16 vCPUs (AMD EPYC).", "RPBE single point, with a search for lower electronic states, 4 runs (80 to 81 atoms): 60 to 99 s each on 16 vCPUs (AMD EPYC, Intel Xeon).", "HSE06-D3(BJ) single point, with a search for lower electronic states, 3 runs (80 to 81 atoms): 18 to 21 s each on one H200.", "r²SCAN+rVV10 force constants by finite differences in the DFT code, 5 runs (80 to 81 atoms): 272 to 3,208 s each on 16 vCPUs (AMD EPYC, Intel Xeon).", "r²SCAN+rVV10 force constants by finite differences in the DFT code (1 atoms): 29 s on 8 vCPUs (AMD EPYC).", "single points of a molecule or a capped cluster in HSE06-D3(BJ), ωB97M-V, r²SCAN+rVV10, in a triple-zeta basis, in the DFT code, 3 runs (1 to 26 atoms): 4 to 68 s each on 8 vCPUs (AMD EPYC).", "CCSD(T) of a molecule or a capped cluster in a triple-zeta basis, with MP2 in a quadruple-zeta one, in the DFT code, 2 runs (25 to 26 atoms): 161 to 657 s each on 32 vCPUs (AMD EPYC).", "CCSD(T) of a molecule or a capped cluster in a triple-zeta basis, with MP2 in a quadruple-zeta one, in the DFT code (1 atoms): 3 s on 8 vCPUs (AMD EPYC).", "search for open lines to the bond with the learned potential PET-MAD and D3(BJ) (81 atoms): 367 s on 16 vCPUs (AMD EPYC).", "r²SCAN+rVV10 search for a direct attack in the DFT code, with the learned potential PET-MAD choosing the steps, 5 runs (81 atoms): 332 to 3,974 s each on 16 vCPUs (AMD EPYC, Intel Xeon).", "first guesses at the step's saddles with the learned potential PET-MAD and D3(BJ) (81 atoms): 157 s on 16 vCPUs (AMD EPYC).", "relaxations with a learned potential, and not DFT (81 atoms): 18 s on one shared H100.", "checks of the proposed structures with the learned potential PET-MAD and D3(BJ) (81 atoms): 24 s on 8 vCPUs (AMD EPYC).", "search for an intact product with the learned potential PET-MAD and D3(BJ) (81 atoms): 285 s on 16 vCPUs (AMD EPYC).", "ωB97M-V single point of a molecule in the DFT code, with a search for lower electronic states (1 atoms): 20 s on 8 vCPUs (AMD EPYC).", "ωB97M-V single point, with a search for lower electronic states (80 atoms): 37 s on one H200.", "HSE06-D3(BJ) single point, with a search for lower electronic states (81 atoms): 719 s on 16 vCPUs (Intel Xeon).", "ωB97M-V single point, with a search for lower electronic states (81 atoms): 1,877 s on 16 vCPUs (AMD EPYC)."]}